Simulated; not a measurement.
{"formula": "VCuAu2", "space_group": "P4/mmm", "property": "magnetic ground state among collinear orders", "method": {"name": "r²SCAN", "program": "dft", "known_error": "On metals of V to Ni other than oxides and halides in our tests, it told rightly whether a magnet has a net moment or is an antiferromagnet in 82 of 96, made strong magnets' net moments 14% too large on average, and gave moments to 13 of 22 that have no magnetic order. Its competing phases and elements may have used any of our builds. Put on one zero, their energies agreed within 0.13 meV per atom in nine of ten, but about one magnetic run in fifty ended in another state."}, "notes": ["The moments are spins alone, and a site's is that within a sphere whose radius is about 0.4 of its atom's shortest bond.", "The values with spin–orbit coupling rest on a further run, with no atom moved and the spins started along c. All the others leave it out.", "Plain r²SCAN's moments in the antiferromagnetic metals that we tested were about right where the measured ones are large, but 1 to 2 μB too high where those are about 2 μB or less. Plain r²SCAN also gives moments, small or large, to many metals that have no magnetic order."], "caution": "Some of these results are doubtful; see the notes after them.", "values": {"magnetic_order": "antiferromagnetic", "kind_of_order_is_decided_in_this_method": true, "net_moment_μB_per_formula_unit": 0.0, "site_moments_μB": {"V": [2.01, -2.01]}, "with_spin_orbit": {"sizes_of_spin_moments_μB": {"V": 2.0}}, "without_it_on_the_same_k_points": {"sizes_of_spin_moments_μB": {"V": 2.02}}, "list_of_orders": [{"order": "the ground state's order (spins opposed in all of the V–V pairs at 2.87 Å and none at 7.42 Å)", "energy_meV_per_magnetic_atom": -230}, {"order": "spins opposed in all of the V–V pairs at 2.87 Å and all at 7.42 Å", "energy_meV_per_magnetic_atom": -220}, {"order": "spins opposed in half of the V–V pairs at 2.87 Å and all at 7.42 Å", "energy_meV_per_magnetic_atom": -178}, {"order": "parallel spins", "energy_meV_per_magnetic_atom": 0}]}, "structure": {"cell": {"a": 2.868, "c": 7.417}, "sites": [["V", "1a", 0, 0, 0], ["Cu", "1b", 0, 0, 0.5], ["Au", "2h", 0.5, 0.5, 0.2604]], "relaxed_in": "r²SCAN", "starting_structure": "a calculated one from the Alexandria database"}, "ground_state": {"method": "r²SCAN", "program": "dft", "energy_above_hull_meV_per_atom": 13}, "notes_on_the_results": {"notes": ["By their coarse meshes of k-points, the list's energies can be several meV off.", "Spins are opposed in all of the V–V pairs at 2.87 Å and in none at 4.06 Å. The spins form alternating (110) layers, 2.0 Å apart.", "This is the lowest state found from 15 collinear starts. The list's distances and energies, per V, are from rougher runs with fewer k-points, on one structure close to the final one. With the two compared states relaxed and with the full k-points, this state lies 186 meV per V below parallel spins. The list leaves out further states, from +0.6 up."]}}